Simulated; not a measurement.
{"title": "Diffusion of Bi through Nb₂N, by Nb vacancies", "series": ["Bi in conducting nitrides, on a metal's site", "Guests in Nb₂N, on the Nb site"], "method": "Plane-wave PAW DFT in our DFT code, in a neutral periodic cell of the ideal crystal, of fixed size, at 0 K, with no zero-point energy or spin–orbit coupling. The learned potential PET-OMat-S 1.0 proposed starting structures, and gives none of the values. r²SCAN relaxed them with quicker settings: a 2×2×2 k-mesh, a smearing of 0.2 eV, coarser grids, larger cores for a host's late metals, and plane waves that fade out around 390 eV. r²SCAN's energies are single points at those structures, on a 6×6×6 mesh (interpolated from a coarser one) with that cutoff at 510 eV and a search for lower electronic and magnetic states, and are extrapolated from a smearing of 0.1 eV to none. PBEsol, RPBE and optB86b-vdW gave single points on the coarse mesh, with spin only where r²SCAN has moments and with those structures stretched to each one's own lattice, and take r²SCAN's correction for the mesh.", "search": "The potential found 30 forms and tried 131 paths between them. r²SCAN then made 24 relaxations, screened the saddles that could matter by single points, and made 23 climbing-image elastic bands, from bent starts. No saddle's vibrations were calculated. The search allows one vacancy, within 5.5 Å of the guest, and at most one host atom on a wrong site, so it leaves out clusters of vacancies. This is diffusion through the perfect lattice, while in a real film grain boundaries are often much faster.", "definitions": "The migration barrier is the highest saddle of the lowest path found on which the guest can travel without end, over the defect's lowest form. The pair has to travel as a whole, so the vacancy must also get round the guest, or leave it and come back. A binding energy is positive where the two attract. The activation energies are the highest saddle over the lone guest on its site, with and without the cost of making the vacancy, and hold at low temperature while few guests are paired. But where a vacancy costs less than the binding energy, most guests on these sites are paired in equilibrium, so the one with equilibrium vacancies counts from the pair, and equals the migration barrier. Clusters aren't allowed for. A guest that prefers another sort of site has to pay that difference too. A removed host atom goes to a reservoir at either of two limits. Each is where the host meets that pure element (body-centred cubic Nb; N₂ gas) or, if that comes first, where the other element's vacancies cost nothing. Each method has its own limits, which are named as in r²SCAN. These are outer bounds, which ignore antisites, the host's other compounds and any that the guest would form. A relaxation volume is by how much the defect would swell the crystal at a fixed shape (which the bulk modulus also assumes), and directions are on the conventional cell's three axes.", "known_errors": "Against measurements, the main method's activation energies with equilibrium vacancies, taken at a pure element's chemical potential or midway between the two and not at these records' narrower limits, were 51% off on average (2.25 eV, and at worst 101% too high, for Mo in MoSi₂) for 10 cases in TiC, ZrC, NbC, NiAl, MoSi₂, TiSi₂, CoSi₂ and TiN, and 9 were too high. That misses our mark for the values. The other functionals erred alike. The cell's size and the search's limits explain a part. The rest, which wasn't tested, is probably that real samples are off stoichiometry, and diffuse by clusters of defects or along boundaries. So diffusion in a real film may be many decades faster. The barrier wasn't checked apart from the other terms. In tests, a final mesh 1.6 times as dense moved 9 barriers by 0.01 eV on average (0.4% of their size, and 0.03 eV at most), and 21 vacancies' formation energies by 0.03 eV on average (1.4% of their size, and 0.13 eV at most). Cells of twice the size moved 14 barriers by 0.09 eV on average (3.0% of their size, and 0.39 eV at most), and 12 vacancies' formation energies by 0.07 eV on average (2.3% of their size, and 0.29 eV at most). VASP in our DFT code's place moved 7 barriers by 0.01 eV on average (0.3% of their size, and 0.02 eV at most), and 4 vacancies' formation energies by 0.01 eV on average (0.3% of their size, and 0.02 eV at most). The search can miss a lower path or form. Of 53 routes that a test searched again, twice as hard and with other potentials, 4 ended with a saddle or a resting form over 0.1 eV lower, and 2 with one that much higher, by up to 23% of the barrier. Binding energies are less sure in proportion. The denser mesh moved 7 of them by 0.03 eV on average (9% of their size, and 0.06 eV at most), and the larger cells moved 10 by 0.04 eV (10%, and 0.14 eV at most).", "doubts": ["Some of these results are doubtful; see the notes after them."], "host": {"name": "Nb₂N", "structure": "ε-Fe₂N type, a hexagonal metal with half its octahedral holes filled", "space_group": "P-31m (162)", "r²SCAN lattice constants, Å": [5.304, 5.304, 4.977], "r²SCAN bulk modulus, GPa": 270, "supercell": "108 sites, at least 11.72 Å from their images", "formation energy, eV per atom": {"r²SCAN": -1.05, "PBEsol": -1.07, "RPBE": -0.81, "optB86b-vdW": -1.05}, "r²SCAN mean Bader charges, e": {"Nb": 0.89, "N": -1.78}, "r²SCAN chemical potentials, in eV from the pure elements'": {"Nb-rich": {"Nb": 0.0, "N": -3.15}, "N-rich": {"Nb": -1.58, "N": 0.0}}}, "values": {"migration barrier, eV": {"r²SCAN": 4.26, "PBEsol": 4.3, "RPBE": 4.01, "optB86b-vdW": 4.17}, "vacancy's formation energy, eV": {"against pure Nb": {"r²SCAN": 2.93, "PBEsol": 3.18, "RPBE": 2.66, "optB86b-vdW": 3.1}, "Nb-rich": {"r²SCAN": 2.93, "PBEsol": 3.18, "RPBE": 2.66, "optB86b-vdW": 3.1}, "N-rich": {"r²SCAN": 1.35, "PBEsol": 1.58, "RPBE": 1.44, "optB86b-vdW": 1.52}}, "activation energy with equilibrium vacancies, eV": {"Nb-rich": {"r²SCAN": 5.46, "PBEsol": 5.82, "RPBE": 5.1, "optB86b-vdW": 5.59}, "N-rich": {"r²SCAN": 4.26, "PBEsol": 4.3, "RPBE": 4.01, "optB86b-vdW": 4.17}}, "binding energy of the lowest pair, eV": {"r²SCAN": 1.73, "PBEsol": 1.67, "RPBE": 1.56, "optB86b-vdW": 1.68}, "activation energy at a fixed concentration of vacancies, eV": {"r²SCAN": 2.53, "PBEsol": 2.64, "RPBE": 2.45, "optB86b-vdW": 2.49}, "r²SCAN binding energy of a pair 5.31 Å apart, partly with the quicker settings, eV": 0.04, "the path's highest hop that moves the guest": {"in which": "an atom of Nb moves 3.01 Å and the guest moves 1.37 Å", "its top over the lowest pair, eV": {"r²SCAN": 4.25, "PBEsol": 4.3, "RPBE": 4.01, "optB86b-vdW": 4.17}}, "directions": "That barrier is for travel within the (0 0 1) plane or any equivalent. A vacancy that goes further than 5.5 Å from the guest wasn't tried, and might open more directions at that barrier.", "migration barrier in all three dimensions (an upper bound), eV": {"r²SCAN": 4.72, "PBEsol": 4.63, "RPBE": 4.42, "optB86b-vdW": 4.55}, "agreement": "r²SCAN, PBEsol, RPBE and optB86b-vdW put the migration barrier from 4.01 to 4.30 eV, a spread of 7% of r²SCAN's value."}, "rates": {"about": "Each is log₁₀ of a rate in s⁻¹, as ν exp(−E/kT) with that functional's energy. ν is 4.1 THz, the frequency in a sine-shaped well of the limiting hop's r²SCAN height, length and mass. That leaves out the entropy and the number of equivalent hops, which can add two or more decades, and an error of 0.1 eV is 0.75 decades at 400 °C.", "one pair's passages over the highest saddle": {"100 °C": {"r²SCAN": -44.9, "PBEsol": -45.5, "RPBE": -41.6, "optB86b-vdW": -43.7}, "400 °C": {"r²SCAN": -19.3, "PBEsol": -19.6, "RPBE": -17.4, "optB86b-vdW": -18.6}, "800 °C": {"r²SCAN": -7.4, "PBEsol": -7.6, "RPBE": -6.2, "optB86b-vdW": -7.0}}}, "the lowest form, in r²SCAN": {"form": "The guest lies off the sites, 1.25 Å from the nearest. Empty or shared sites: N (1.2 Å from the guest), Nb (1.5 Å from the guest), Nb (1.6 Å from the guest). An atom of N (3.9 Å from the guest) lies off the sites, 2.12 Å from an atom of Nb.", "guest's nearest atoms' distances, Å": {"Nb": [2.7, 2.71, 2.92, 2.93, 3.17, 3.19], "N": [3.13, 3.14]}, "guest's Bader charge, e": -0.61, "guest's Bader volume, Å³": 28.1, "guest's moment, μB": 0.0, "relaxation volume, Å³": 5.3, "atoms around the guest (x y z from it, Å)": "Nb 1.99 1.32 1.27; Nb -1.94 1.33 -1.35; Nb -1.80 -1.87 -1.33; Nb 1.82 -1.87 1.32; N 0.05 -1.85 2.52; N -0.04 -1.85 -2.54; Nb 0.90 2.78 -1.22; Nb -0.91 2.80 1.24"}, "the highest saddle, in r²SCAN": {"on a hop in which": "an atom of Nb moves 2.91 Å", "that atom's nearest atoms' distances, Å": {"N": [2.11, 2.59, 2.61], "Nb": [2.57, 2.58]}, "guest's nearest atoms' distances, Å": {"N": [2.38, 2.48, 2.53], "Nb": [2.89, 2.97, 2.97, 2.99, 3.07, 3.07]}, "guest's Bader charge, e": 0.02, "guest's Bader volume, Å³": 21.9, "guest's moment, μB": 0.0, "relaxation volume, Å³": 6.8, "atoms around the guest (x y z from it, Å)": "N 1.76 0.17 -1.60; N -1.17 1.78 1.26; N -1.20 -1.61 -1.53; Nb 0.71 -1.47 2.38; Nb -0.20 -2.96 -0.19; Nb 0.66 1.66 2.37; Nb 2.52 1.59 -0.20; Nb -1.97 0.10 2.35; Nb 0.74 -1.41 -2.63; Nb -0.18 3.14 -0.11; Nb -2.87 -1.47 -0.17; Nb 0.75 1.64 -2.69; Nb -2.81 1.61 -0.11; Nb -1.91 0.03 -2.66"}, "path": {"about": "Energies here are r²SCAN's with the quicker settings, over form A, which is the lowest with the final ones. These hops can be repeated without end, and each round advances the guest by 2.65 Å along [1 0 0] on average.", "forms": {"A": {"energy, eV": 0.0, "form": "The guest lies off the sites, 1.25 Å from the nearest. Empty or shared sites: N (1.2 Å from the guest), Nb (1.5 Å from the guest), Nb (1.6 Å from the guest). An atom of N (3.9 Å from the guest) lies off the sites, 2.12 Å from an atom of Nb."}, "B": {"energy, eV": 1.42, "form": "The guest lies off the sites, 1.0 Å from the nearest. Empty or shared sites: Nb (1.0 Å from the guest), N (1.5 Å from the guest), Nb (2.1 Å from the guest). An atom of N (2.5 Å from the guest) lies off the sites, 1.93 Å from an atom of Nb."}, "C": {"energy, eV": 2.67, "form": "The guest is on a site of Nb, 0.42 Å from its centre. Empty or shared sites: N (1.7 Å from the guest), Nb (5.1 Å from the guest). An atom of N (3.1 Å from the guest) lies off the sites, 1.94 Å from an atom of Nb."}, "D": {"energy, eV": 1.67, "form": "The guest is on a site of Nb, 0.14 Å from its centre. Empty site: Nb (5.2 Å from the guest)."}, "E": {"energy, eV": 1.18, "form": "The guest is on a site of Nb, 0.37 Å from its centre. Empty site: Nb (2.8 Å from the guest)."}, "F": {"energy, eV": 1.42, "form": "The guest is on a site of Nb, 0.24 Å from its centre. Empty site: Nb (2.9 Å from the guest)."}, "G": {"energy, eV": 1.74, "form": "The guest is on a site of Nb, 0.16 Å from its centre. Empty site: Nb (5.2 Å from the guest)."}, "H": {"energy, eV": 0.57, "form": "The guest lies off the sites, 1.52 Å from the nearest. Empty sites: Nb (1.5 Å from the guest), Nb (1.5 Å from the guest)."}, "I": {"energy, eV": 1.02, "form": "The guest lies off the sites, 1.05 Å from the nearest. Empty sites: Nb (1.0 Å from the guest), Nb (2.1 Å from the guest)."}}, "hops": [{"from": "A", "to": "B", "in which": "an atom of N moves 2.16 Å", "top, eV": 2.43}, {"from": "B", "to": "C", "in which": "an atom of Nb moves 2.78 Å", "top, eV": 3.97}, {"from": "C", "to": "D", "in which": "an atom of N moves 1.58 Å", "top, eV": 3.21}, {"from": "D", "to": "E", "in which": "an atom of Nb moves 2.87 Å", "top, eV": 4.16}, {"from": "E", "to": "F", "in which": "the guest moves 2.55 Å", "top, eV": 1.79}, {"from": "F", "to": "G", "in which": "an atom of Nb moves 2.91 Å", "top, eV": 4.22}, {"from": "G", "to": "H", "in which": "an atom of Nb moves 3.01 Å and the guest moves 1.37 Å", "top, eV": 4.24}, {"from": "H", "to": "G", "in which": "an atom of Nb moves 3.01 Å and the guest moves 1.37 Å", "top, eV": 4.24}, {"from": "G", "to": "F", "in which": "an atom of Nb moves 2.91 Å", "top, eV": 4.22}, {"from": "F", "to": "E", "in which": "the guest moves 2.55 Å", "top, eV": 1.79}, {"from": "E", "to": "D", "in which": "an atom of Nb moves 2.87 Å", "top, eV": 4.16}, {"from": "D", "to": "C", "in which": "an atom of N moves 1.58 Å", "top, eV": 3.21}, {"from": "C", "to": "B", "in which": "an atom of Nb moves 2.78 Å", "top, eV": 3.97}, {"from": "B", "to": "I", "in which": "an atom of N moves 1.7 Å", "top, eV": 2.04}, {"from": "I", "to": "I", "in which": "the guest moves 1.07 Å", "top, eV": 1.03}, {"from": "I", "to": "B", "in which": "an atom of N moves 1.7 Å", "top, eV": 2.04}, {"from": "B", "to": "A", "in which": "an atom of N moves 2.16 Å", "top, eV": 2.43}]}, "notes_on_the_results": {"doubts": ["The host's atoms are arranged otherwise in the lowest pair than round the lone vacancy. The other methods take r²SCAN's choice for each, which may itself make their binding energies differ."]}, "run_times": ["r²SCAN relaxation of the perfect supercell, in our DFT code (108 atoms): 61 s on 16 vCPUs (AMD EPYC).", "r²SCAN single points at the full cutoff, on the fine mesh with a search for lower electronic states, and on the coarse mesh, in our DFT code, 2 runs (107 to 108 atoms): 606 to 679 s each on 16 vCPUs (AMD EPYC).", "single points in PBEsol, RPBE, optB86b-vdW, in our DFT code, 2 runs (107 to 108 atoms): 134 to 146 s each on 8 vCPUs (AMD EPYC).", "relaxations of a reference crystal or molecule in each functional, in our DFT code, 8 runs (1 to 9 atoms): 7 to 87 s each on 8 vCPUs (AMD EPYC).", "a search for forms and paths with the learned potential PET-OMat-S 1.0, which only proposes structures (107 atoms): 962 s on 8 vCPUs (Intel Xeon).", "a stretch of the search for the lowest path, which is many r²SCAN relaxations and elastic bands, in our DFT code (107 atoms): 434 s on one H100.", "r²SCAN single points at the full cutoff, on the fine mesh with a search for lower electronic states, and on the coarse mesh, in our DFT code, 6 runs (107 to 108 atoms): 31 to 35 s each on one H100.", "single points in PBEsol, RPBE, optB86b-vdW, in our DFT code, 2 runs (107 to 108 atoms): 11 to 30 s each on one H100.", "a search for single sites' forms with the learned potential PET-OMat-S 1.0, which only proposes structures, 2 runs (107 to 108 atoms): 60 to 229 s each on 4 vCPUs (AMD EPYC, Intel Xeon).", "r²SCAN relaxations of one site, in our DFT code, 2 runs (107 to 108 atoms): 115 to 442 s each on 8 vCPUs (AMD EPYC, AMD EPYC 9755)."]}